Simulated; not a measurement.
{"formula": "Sr(BF4)F", "space_group": "C2/c", "property": "refractive index and optical absorption", "method": {"name": "r²SCAN by independent particles, moved to HSE06's gap, without excitons, local fields, phonons or spin–orbit coupling", "program": "dft", "known_error": "In our tests on 54 crystals with direct gaps over 1.2 eV, it missed the refractive index measured below the gap by 3% on average, while Abbe numbers were about a quarter too high, and absorption near the edge was often only half the measured."}, "notes": ["The onsets rest on HSE06's gap, which is too narrow in such halides, and leave out excitons, which lower a real edge and so take back part of that error. In our tests on five, that gap lay from 1.5 eV under the measured edge of absorption to 0.3 above it.", "The remaining notes are on the crystal's structure and ground state.", "The gap of a halide in r²SCAN is typically 25 to 35% too narrow, by our tests."], "values": {"refractive_index_at_long_wavelengths": 1.3, "electronic_permittivity": 1.7, "refractive_index_at_589_nm": 1.31, "refractive_index_at_589_nm_by_polarisation": {"along b": 1.3, "at 29° from c": 1.3, "at 57° from a": 1.32}, "birefringence_at_long_wavelengths": 0.022, "birefringence_at_589_nm": 0.023, "abbe_number": 120, "onset_of_direct_absorption_at_1_per_μm_eV": 8.37, "onset_above_band_gap_eV": 0.29, "onset_of_direct_absorption_at_10_per_μm_eV": 10.88, "direct_absorption_at_589_nm_per_μm": 0, "efficiency_of_an_ideal_solar_cell_0.5_μm_thick_by_direct_absorption_percent": 0.0}, "structure": {"cell": {"a": 8.588, "b": 7.934, "c": 8.4, "beta": 117.6}, "sites": [["Sr", "4c", 0.25, 0.25, 0], ["B", "4e", 0, 0.1382, 0.25], ["F", "4e", 0, 0.6653, 0.25], ["F", "8f", 0.0869, 0.2388, 0.1799], ["F", "8f", 0.1227, 0.0357, 0.3872]], "relaxed_in": "r²SCAN", "starting_structure": "a calculated one from the Alexandria database"}, "ground_state": {"method": "r²SCAN", "program": "dft", "energy_above_hull_meV_per_atom": 99, "magnetic_order": "none"}, "notes_on_the_results": {"notes": ["Every transition is moved up by 1.24 eV, which makes the least direct gap 8.08 eV, as in HSE06. That is also its band gap.", "The transition across r²SCAN's least direct gap, at Γ, is weak: its Kane energy 2|p|²/m is 0.25 eV, as a mean over polarisations. The first transition at that point whose mean Kane energy is 1 eV or more lies 2.75 eV higher.", "Some polarisation reaches 1 per μm at 8.26 eV, and at 8.40 eV all of them do, a spread of 0.14 eV. The first polarisation lies at 58° from a and the last at 25° from c, 85° apart.", "Up to 15 eV, the mean ε₂, smoothed by 0.1 eV, has peaks of 1.2 at 11.6 eV, 1.2 at 13.5 eV and 1.0 at 14.6 eV."]}, "run_times": {"this_property": ["HSE06 single point with band energies (14 atoms, 30 k-points, bands at 5 k-points): 12 s on 16 vCPUs (AMD EPYC).", "r²SCAN single point with independent-particle optics (14 atoms, 64 k-points, 16-point k-mesh for the optics, 116 bands, k·p interpolation between the k-points): 52 s on 4 vCPUs (AMD EPYC).", "r²SCAN single point with independent-particle optics (14 atoms, 64 k-points, 1 k-point for the optics, 47 empty bands): 15 s on 4 vCPUs (AMD EPYC).", "Together these used 7.7 vCPU-minutes."]}}